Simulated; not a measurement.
{"formula": "(NO)(BrOF4)", "space_group": "Pnma", "property": "refractive index and optical absorption", "method": {"name": "r²SCAN+rVV10 by independent particles, moved to HSE06's gap, without excitons, local fields, phonons or spin–orbit coupling", "program": "dft", "known_error": "In our tests on three crystals of molecules or rare-gas atoms the refractive index was 6 to 9% too high, partly because their relaxed cells are denser than the measured ones."}, "notes": ["The onsets rest on HSE06's gap, which is too narrow in such crystals, and leave out excitons, which lower a real edge and so take back much of that error, or reverse it. In our two tests, that gap lay 0.3 and 0.4 eV above the measured edge of absorption.", "The remaining notes are on the crystal's structure and ground state.", "A real form can lie above another if it is made at high pressure or temperature. DFT can also misrank two forms, as r²SCAN puts rutile above anatase, and hcp Co above bcc.", "In a crystal of molecules, the gap in r²SCAN+rVV10 was typically 35 to 45% narrower than by G₀W₀ in our tests."], "values": {"refractive_index_at_long_wavelengths": 1.79, "electronic_permittivity": 3.22, "refractive_index_at_589_nm": 1.85, "refractive_index_at_589_nm_by_polarisation": {"along a": 1.79, "along b": 1.9, "along c": 1.86}, "birefringence_at_long_wavelengths": 0.092, "birefringence_at_589_nm": 0.117, "abbe_number": 18, "onset_of_direct_absorption_at_1_per_μm_eV": 4.28, "onset_above_band_gap_eV": 0.07, "onset_of_direct_absorption_at_10_per_μm_eV": 4.34, "direct_absorption_at_589_nm_per_μm": 0, "efficiency_of_an_ideal_solar_cell_0.5_μm_thick_by_direct_absorption_percent": 0.0}, "structure": {"cell": {"a": 5.528, "b": 5.824, "c": 13.699}, "sites": [["N", "4c", 0.0649, 0.25, 0.1464], ["Br", "4c", 0.3382, 0.25, 0.8536], ["O", "4c", 0.0773, 0.25, 0.5831], ["O", "4c", 0.2418, 0.25, 0.1135], ["F", "8d", 0.0346, 0.5138, 0.2661], ["F", "8d", 0.1815, 0.0271, 0.9305]], "relaxed_in": "r²SCAN+rVV10", "starting_structure": "a measured one from the Crystallography Open Database"}, "ground_state": {"method": "r²SCAN+rVV10", "program": "dft", "energy_above_hull_meV_per_atom": 89, "magnetic_order": "none"}, "notes_on_the_results": {"notes": ["Every transition is moved up by 1.27 eV, which makes the least direct gap 4.24 eV, as in HSE06. The band gap in HSE06 is 4.21 eV, and without phonons nothing is absorbed between the two.", "The transition across r²SCAN+rVV10's least direct gap, at Γ, is forbidden or nearly so: its Kane energy 2|p|²/m is under 0.01 eV. The first transition at that point whose mean Kane energy is 1 eV or more lies 2.27 eV higher. But absorption is strong just above that gap, so the transition across the least direct gap doesn't describe the edge.", "The polarisations' onsets lie close together: their spread, from where one reaches 1 per μm to where all do, is 0.03 eV.", "Up to 11 eV, the mean ε₂, smoothed by 0.1 eV, has 5 peaks, of which the lowest in energy and the most prominent are 6.7 at 4.7 eV, 8.1 at 6.9 eV, 4.7 at 9.0 eV and 0.89 at 10.5 eV.", "The remaining notes are on the crystal's structure and ground state.", "The crystal lies 89 meV per atom above another structure of this formula, one from our own calculations in space group C2/m, made of separate BrF₄ and NO₂ groups."]}, "run_times": {"this_property": ["HSE06 single point with band energies (32 atoms, 24 k-points, bands at 6 k-points): 29 s on 16 vCPUs (AMD EPYC).", "r²SCAN+rVV10 single point with independent-particle optics (32 atoms, 40 k-points, 20-point k-mesh for the optics, 199 bands, k·p interpolation between the k-points): 27 s on 16 vCPUs (AMD EPYC).", "r²SCAN+rVV10 single point with independent-particle optics (32 atoms, 40 k-points, 1 k-point for the optics, 50 empty bands): 18 s on 16 vCPUs (AMD EPYC).", "Together these used 20 vCPU-minutes."]}}